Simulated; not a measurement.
{"formula": "YAgSnTe3", "space_group": "P2_1/m", "property": "electric field gradients and quadrupole couplings", "method": {"name": "r²SCAN+rVV10", "program": "dft", "known_error": "In our tests on 74 crystals, 83 quadrupole couplings of various elements lay typically 10% from the measured ones, and within 25% four times in five, though small ones can be far off."}, "notes": ["The gradients are for atoms at rest. Vzz is the tensor's principal value of largest size. A site's number counts its element's sites in the structure's order.", "Spin–orbit coupling is left out, which can move the gradients at and beside Sn and Te. In our tests it moved some heavy elements' by next to nothing, and Bi's in Bi₂Se₃ by over half.", "The remaining notes are on the crystal's structure and ground state.", "r²SCAN+rVV10 puts Cu's and Ag's filled d levels too high, so such a compound's gap is typically 0.6 to 1.1 eV too narrow, and can close."], "structure": {"cell": {"a": 8.715, "b": 4.3, "c": 9.898, "beta": 104.08}, "sites": [["Ag", "2e", 0.0811, 0.25, 0.0834], ["Y", "2e", 0.6785, 0.25, 0.6722], ["Sn", "2e", 0.1981, 0.25, 0.7571], ["Te", "2e", 0.0847, 0.25, 0.3668], ["Te", "2e", 0.578, 0.25, 0.3481], ["Te", "2e", 0.7332, 0.25, 0.9905]], "relaxed_in": "r²SCAN+rVV10", "starting_structure": "a calculated one from the Alexandria database"}, "values": {"sites": {"Ag": {"Vzz_1e21_V_per_m2": -1.18, "asymmetry": 0.5, "Vzz_axis": "at 13° to its shortest bond (to Te)"}, "Y": {"Vzz_1e21_V_per_m2": -1.49, "asymmetry": 0.78}, "Sn": {"Vzz_1e21_V_per_m2": -5.4, "asymmetry": 0.45}, "Te1": {"Vzz_1e21_V_per_m2": 10.1, "asymmetry": 0.14}, "Te2": {"Vzz_1e21_V_per_m2": -11.6, "asymmetry": 0.36}, "Te3": {"Vzz_1e21_V_per_m2": -11.9, "asymmetry": 0.46}}}, "ground_state": {"method": "r²SCAN+rVV10", "program": "dft", "energy_above_hull_meV_per_atom": 48, "magnetic_order": "none"}, "notes_on_the_results": {"notes": ["By Löwdin's projections, Ag's d orbitals hold 9.87 electrons, and dxy + dx²−y² − (dxz + dyz)/2 − dz² is 0.00, with z along the axis of Vzz. These counts move charge from anions to cations, so they compare only between sites with like neighbours, and to about 0.03 electron. A positive imbalance makes Vzz more positive, but uneven p orbitals, which aren't counted, often outweigh it."]}, "run_times": {"this_property": ["r²SCAN+rVV10 single point with electric field gradients (12 atoms, 120 k-points): 13 s on 16 vCPUs (AMD EPYC).", "r²SCAN+rVV10 single point (12 atoms, 120 k-points): 16 s on 16 vCPUs (AMD EPYC).", "Together these used 7.7 vCPU-minutes."]}}